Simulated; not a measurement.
{"formula": "SrLa2Ge6", "space_group": "P6/mmm", "property": "electric field gradients and quadrupole couplings", "method": {"name": "r²SCAN", "program": "dft", "known_error": "In our tests on 74 crystals, 83 quadrupole couplings of various elements lay typically 10% from the measured ones, and within 25% four times in five, though small ones can be far off."}, "notes": ["The gradients are for atoms at rest. Vzz is the tensor's principal value of largest size. A coupling is the size of eQVzz/h, for the isotope's tabulated quadrupole moment Q (Stone, IAEA, INDC(NDS)-0833, 2021)."], "caution": "Some of these results are doubtful; see the notes after them.", "structure": {"cell": {"a": 7.654, "c": 4.357}, "sites": [["Sr", "1a", 0, 0, 0], ["La", "2c", "1/3", "2/3", 0], ["Ge", "6k", 0.3359, 0, 0.5]], "relaxed_in": "r²SCAN", "starting_structure": "a calculated one from the Alexandria database"}, "values": {"sites": {"Sr": {"Vzz_1e21_V_per_m2": -0.25, "asymmetry": 0.0, "isotope": "87Sr", "quadrupole_coupling_size_MHz": 1.88, "highest_NQR_line_MHz": 0.313}, "La": {"Vzz_1e21_V_per_m2": -1.28, "asymmetry": 0.0, "Vzz_axis": "along c", "isotope": "139La", "quadrupole_coupling_size_MHz": 6.39, "highest_NQR_line_MHz": 1.37}, "Ge": {"Vzz_1e21_V_per_m2": -8.68, "asymmetry": 0.08, "isotope": "73Ge", "quadrupole_coupling_size_MHz": 41.1, "highest_NQR_line_MHz": 6.85}}}, "ground_state": {"method": "r²SCAN", "program": "dft", "energy_above_hull_meV_per_atom": 69, "magnetic_order": "none"}, "notes_on_the_results": {"notes": ["At Sr and Ge, a coarser mesh of k-points may change the gradient by up to a quarter, or by 0.04 × 10²¹ V/m² where it is small."]}, "run_times": {"this_property": ["r²SCAN single point with electric field gradients (9 atoms, 2,299 k-points): 16 s on 16 vCPUs (AMD EPYC).", "r²SCAN single point with electric field gradients (9 atoms, 1,215 k-points): 31 s on 4 vCPUs (AMD EPYC).", "Together these used 6.3 vCPU-minutes."]}}